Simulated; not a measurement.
{"formula": "Ba3GeTe4", "space_group": "Pmn2_1", "property": "lattice thermal conductivity", "of": {"temperature_K": 300}, "method": {"name": "harmonic phonons by finite displacements in r²SCAN+rVV10", "program": "Our DFT code for the forces and phonopy 4.13 for the interpolation, with our own scripts for the force constants and sums", "known_error": "In our tests of r²SCAN, 11 of 136 crystals with a measured structure had an imaginary mode, and in 7 crystals whose lowest mode was at 20i to 73i cm⁻¹, VASP's lay within 9 cm⁻¹ of it."}, "notes": ["Wavevectors q are in the reciprocal axes of the conventional cell.", "The values leave out spin–orbit coupling.", "The remaining notes are on the crystal's structure and ground state.", "The gap in r²SCAN+rVV10 is typically 20 to 30% too narrow, by our tests.", "With spin–orbit coupling a gap in r²SCAN+rVV10 is usually too narrow, so it needn't be nearer the real one than the gap without."], "structure": {"cell": {"a": 13.615, "b": 6.938, "c": 6.938}, "sites": [["Ba", "2a", 0, 0.2459, 0], ["Ba", "4b", 0.25, 0.2478, 0.4992], ["Ge", "2a", 0, 0.7897, 0.4559], ["Te", "2a", 0, 0.1851, 0.4959], ["Te", "2a", 0, 0.7506, 0.0604], ["Te", "4b", 0.2376, 0.7482, 0.4983]], "relaxed_in": "r²SCAN+rVV10", "starting_structure": "a calculated one from the Alexandria database"}, "values": {"conductivity_W_per_m_K": null}, "ground_state": {"method": "r²SCAN+rVV10", "program": "our DFT code", "energy_above_hull_meV_per_atom": 91, "magnetic_order": "none"}, "notes_on_the_results": {"notes": ["No conductivity was calculated, since the Boltzmann equation needs every phonon to be real.", "There are imaginary modes at 7 of the 8 wavevectors that were calculated. The lowest calculated mode is 37i cm⁻¹ at q = (0, 1/2, 1/2). It has 56% of its kinetic energy on Ge and 36% on Te, and moves the atoms mostly along a. Ge moves furthest. So the crystal would distort at 0 K, unless zero-point motion prevents it. Heat can make such a structure stable, which harmonic phonons can't show."]}, "run_times": {"this_property": ["Our DFT code, r²SCAN+rVV10 single point, 119 runs: from 12 s (16 atoms, 64 k-points) to 2.2 min (32 atoms, 32 k-points) on 16 vCPUs, summing to 2.1 h.", "Our DFT code, r²SCAN DFPT permittivity and Born charges with their ground state (16 atoms, 24 k-points, 96-point k-mesh for the density and further k-points of its own for the field's response): 3.7 min on 16 vCPUs (Intel Xeon).", "phonopy, phonon spectrum and thermal properties from given force constants (16 atoms): 7 s on 4 vCPUs (Intel Xeon).", "phonopy, phonon density of states from given force constants (16 atoms): 3 s on 4 vCPUs (Intel Xeon).", "Together these used 35 vCPU-hours."]}}